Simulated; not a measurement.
{"formula": "Na3NiIn2O6", "space_group": "C2/m", "property": "magnetic ground state among collinear orders", "method": {"name": "r²SCAN+U (U = 2.4 eV on Ni)", "program": "dft", "known_error": "On oxides and halides with a U in our tests, it told rightly whether a magnet has a net moment or is an antiferromagnet in 158 of 184, missed measured ordered moments by 0.3 μB on average, and gave an order to 10 of 11 that really have none. Its competing phases and elements may have used any of our builds. Put on one zero, their energies agreed within 0.13 meV per atom in nine of ten, but about one magnetic run in fifty ended in another state."}, "notes": ["The moments are spins alone, and a site's is that within a sphere whose radius is about 0.4 of its atom's shortest bond.", "A label such as O1 counts that element's sites, in the structure's order.", "In our tests on oxides, the gap in r²SCAN with a U missed measured ones by 0.5 eV on average, and was about as often too wide as too narrow."], "caution": "Some of these results are doubtful; see the notes after them.", "structure": {"cell": {"a": 5.406, "b": 9.53, "c": 5.658, "beta": 108.07}, "sites": [["Na", "2a", 0, 0, 0], ["Na", "4g", 0, 0.337, 0], ["Ni", "2d", 0, 0.5, 0.5], ["In", "4h", 0, 0.1694, 0.5], ["O", "4i", 0.2663, 0, 0.6954], ["O", "8j", 0.2322, 0.341, 0.7146]], "relaxed_in": "r²SCAN+U (U = 2.4 eV on Ni)", "starting_structure": "a calculated one from the Alexandria database"}, "values": {"magnetic_order": "antiferromagnetic", "kind_of_order_is_decided_in_this_method": false, "net_moment_μB_per_formula_unit": 0.0, "site_moments_μB": {"Ni": [1.07, -1.07], "O1": [0.09, -0.09]}, "list_of_orders": [{"order": "the ground state's order (spins opposed in all of the Ni–Ni pairs at 5.41 Å, half at 5.48 Å and none at 5.66 Å)", "energy_meV_per_magnetic_atom": -0.9}, {"order": "spins opposed in all of the Ni–Ni pairs at 5.41 Å, half at 5.48 Å and all at 5.66 Å", "energy_meV_per_magnetic_atom": -0.6}, {"order": "spins opposed in none of the Ni–Ni pairs at 5.41 Å, none at 5.48 Å and all at 5.66 Å", "energy_meV_per_magnetic_atom": -0.4}, {"order": "spins opposed in none of the Ni–Ni pairs at 5.41 Å, all at 5.48 Å and all at 5.66 Å", "energy_meV_per_magnetic_atom": 0.0}, {"order": "parallel spins", "energy_meV_per_magnetic_atom": 0}]}, "ground_state": {"method": "r²SCAN+U", "program": "dft", "energy_above_hull_meV_per_atom": 41}, "notes_on_the_results": {"notes": ["By their coarse meshes of k-points, the list's energies can be several meV off.", "The magnetic order is undecided, since the lowest states are too close to rank with confidence. One of them has a net moment of 1.0 μB per formula unit, and the values are for another. Spins are opposed in all of the Ni–Ni pairs at 5.41 Å and in half at 5.48 Å. The spins form alternating (110) layers, 4.5 Å apart.", "This is the lowest state found from seven collinear starts. The list's distances and energies, per Ni, are from rougher runs with fewer k-points, on the structure relaxed from parallel spins. With the full k-points, and relaxed only where that promised a gain, this state lies 1.0 meV per Ni below parallel spins. Relaxing this order promised next to no gain, so its structure is the one to which the parallel start relaxed. The gap depends on the order: in r²SCAN+U and on the same k-points, another state, with a net moment of 1.0 μB per formula unit, has a gap that is 0.16 eV narrower. The list leaves out further states, from +0.6 up.", "The electrons with a U may settle in several states, and this is the lowest that a search found in this cell. A run that starts from free atoms' orbitals, with high parallel spins, ends instead in another insulating state with moments of 2.0 μB. That lies 43 meV per atom above the lowest state that a search of the orbitals finds, with both on a starting guess that a learned potential had relaxed and DFT hadn't."]}}